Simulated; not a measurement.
{"subject": "Diffusion of one Nb adatom on Ta(100)", "series": ["Adatoms on Ta(100), in which the adatom changes", "Nb adatoms on metals' bcc (100) faces, in which the substrate's metal changes"], "substrate": "The cell has Ta₉₆ and one adatom, in 13.18 × 13.18 Å at 90°, and is 23.7 Å high. It was cut from the bcc crystal (a = 3.294 Å in r²SCAN+rVV10), and its lowest 32 atoms are held. The clean slab was relaxed in each semilocal method, also from one random shake, which found nothing lower by over 0.02 eV. No other reconstruction was tried, whatever the real face does.", "method": {"r²SCAN+rVV10": "Plane-wave PAW in the DFT code, with a cutoff of 450 eV (the middle of a smooth one), 3 × 3 k-points centred on Γ, Gaussian smearing of 0.15 eV extrapolated to zero, and a dipole correction. Sites and saddles were run without spin, unless a test of each found a lower magnetic state. Each site and saddle is converged to 0.03 eV/Å on DFT's own forces, and each saddle's DFT curvature along its path is negative or nearly zero, unless a doubt says otherwise. Forces had an SCF tolerance of 1e-6 eV an atom, which is looser than the default. Each energy had the default, and the program's search for lower electronic states.", "PBEsol": "Converged in the same way at its own lattice constant (-0.4%), with a cutoff of 420 eV. Its points began at r²SCAN+rVV10's, and it had no search of its own for other sites or paths.", "RPBE": "Converged in the same way at its own lattice constant (+1.4%), with a cutoff of 420 eV. Its points began at r²SCAN+rVV10's, and it had no search of its own for other sites or paths.", "search": "The learned potential PET-MAD-S v1.6.0 and then PET-OMat-S v1.0.0, corrected to this case's 23 r²SCAN+rVV10 points, proposed the structures. From 5 unlike places it found 3 sites and traced 3 paths between sites, and 2 exchanges with one surface atom, of which DFT followed the lowest if it came within about 0.6 eV of the hops. Every energy here is DFT's, but which sites a saddle joins, and the stability of each point in other directions, rest on that corrected potential. An exchange that DFT didn't follow can still end far below the adatom's lowest site.", "left_out": "The energies have no zero-point or thermal part, and no spin–orbit coupling. The cell is neutral, and the surface has no defects but those named."}, "known_errors": ["Against 87 measured barriers on flat faces, mostly of metals, r²SCAN+rVV10's median error is 26% (0.08 eV), more often too high than too low, which misses our mark of 20%. Between cases that share an adatom or a substrate and differ by over 0.1 eV, it has the right order in 169 of 186 pairs, with a mean error of 47% of the mean difference. The measurements have errors too, and those of different laboratories sometimes differ severalfold. On the 67 that all three have, the median errors are 25% in r²SCAN+rVV10, 26% in PBEsol and 19% in RPBE.", "Against 26 measured adsorption energies of metal atoms, nearly all on metals, r²SCAN+rVV10's median error is 26% (0.53 eV; always guessing the measured median gives 15%), and it binds too strongly in 21. That misses our mark of 10%.", "A harder search from other starts, begun on another potential, was made for 24 random cases of this sort. It changed none of 31 barriers by over 0.03 eV, and 2 more had a value in only one of the searches. Rearranged structures are only met by chance, and it met one over 0.1 eV below the usual search's lowest in 1 of those cases. In one its lowest site was 1.6 eV (20%) higher.", "In 15 random cases on flat metals, two more layers with a finer k-mesh and more vacuum changed barriers by a mean of 0.01 eV (2% of their mean size) and at most 0.03 eV, and adsorption energies by a mean of 0.04 eV (1% or less of their mean size) and at most 0.14 eV. In 1 case the larger cell gave no barrier. In one more the two cells' lowest sites were unlike structures, 2.8 eV apart.", "In 11 random cases on flat metals, a wider cell changed barriers by a mean of 0.01 eV (3% of their mean size) and at most 0.07 eV, and adsorption energies by a mean of 0.04 eV (1% of their mean size) and at most 0.11 eV. In one more the two cells' lowest sites were unlike structures, 1.1 eV apart."], "meanings": "An adsorption energy is from the clean slab and the free atom, and is negative where the atom binds. A barrier for hopping is the highest saddle on the lowest route that was found from the adatom's lowest site to a copy of it, less that site's energy. A structure counts as rearranged, and not as a site, if an atom of the slab has left its place, or if the adatom lies over 2 Å below where it would touch the slab from above (by covalent radii).", "energies_eV": {"barrier for hopping, in the easiest direction": {"r²SCAN+rVV10": 0.693, "PBEsol": 0.84, "RPBE": 0.827}, "adsorption energy": {"r²SCAN+rVV10": -6.094, "PBEsol": -7.111, "RPBE": -5.846}}, "agreement_between_methods": ["The barrier for hopping spans 0.147 eV among these 3 methods, or 19% of their mean size.", "The adsorption energy spans 1.265 eV among these 3 methods, or 20% of their mean size.", "They agree on the sign of each energy that more than one of them gives."], "rates_per_second": {"about": "At 25, 100, 250 and 400 °C, for crossing one copy of that saddle from the site that its barrier counts from, by transition-state theory with no tunnelling or recrossing. Every method takes r²SCAN+rVV10's prefactors, which treat the adatom alone, on a held slab, as a quantum harmonic oscillator. The prefactors haven't been checked against measurements, and an error of 0.1 eV in a barrier changes a rate 49-fold at 25 °C and 5.6-fold at 400 °C.", "hopping, in the easiest direction": {"prefactor": "2.7e12, 2.7e12, 2.7e12, 2.7e12 (from vibrations of 4.2, 4.2 and 5.4 THz at the site, and 5.7 and 6.1 THz across the saddle)", "r²SCAN+rVV10": "5.2e0, 1.2e3, 5.7e5, 1.8e7", "PBEsol": "1.7e-2, 1.2e1, 2.2e4, 1.4e6", "RPBE": "2.8e-2, 1.8e1, 2.9e4, 1.7e6", "fastest_over_slowest": "3.1e2, 97, 26, 13"}}, "routes_in_r²SCAN+rVV10": {"barrier for hopping, in the easiest direction": "Routes of this height span the whole plane. On the corrected potential one of them has 3 moves, of 0.9, 1.6 and 0.9 Å, and advances by (0.0, 3.3) Å."}, "sites_and_saddles_in_r²SCAN+rVV10": {"lowest site": {"place": "a fourfold hollow", "nearest_neighbours_A": "4 Ta at 2.64, 1 Ta at 3.05", "height_over_the_clean_slab's_outermost_atom_A": 1.51, "most_displaced_atom_of_the_slab": "Ta, by 0.14 Å", "adatom's_Bader_charge_e": -0.3, "adatom's_Hirshfeld_moment_muB": 0.0, "change_in_the_work_function_eV": -0.14, "atoms_around_the_adatom_A": "Nb 0.00 0.00 0.00; Ta 1.59 1.59 -1.40; Ta -1.59 1.59 -1.40; Ta -1.59 -1.59 -1.40; Ta 1.59 -1.59 -1.40; Ta 0.00 0.00 -3.05"}, "saddle of the hop": {"energy_over_the_lowest_site_eV": 0.693, "place": "a bridge", "nearest_neighbours_A": "2 Ta at 2.38", "height_over_the_clean_slab's_outermost_atom_A": 1.21, "most_displaced_atom_of_the_slab": "Ta, by 0.54 Å", "adatom's_Bader_charge_e": -0.13, "adatom's_Hirshfeld_moment_muB": 0.0, "change_in_the_work_function_eV": 0.03, "adatom's_rough_share_of_the_motion_along_the_path": 0.83, "atoms_around_the_adatom_A": "Nb 0.00 0.00 0.00; Ta -2.15 -0.01 -1.01; Ta 2.15 -0.01 -1.01; Ta 0.00 1.55 -2.55; Ta 0.00 -1.57 -2.55; Ta -1.65 3.16 -1.17; Ta 1.65 3.16 -1.17; Ta -1.65 -3.18 -1.17; Ta 1.65 -3.18 -1.17"}, "other site 1": {"energy_over_the_lowest_site_eV": 0.642, "place": "0.8 Å from a bridge", "nearest_neighbours_A": "2 Ta at 2.45, 1 Ta at 2.82", "height_over_the_clean_slab's_outermost_atom_A": 1.2, "most_displaced_atom_of_the_slab": "Ta, by 0.52 Å", "adatom's_Bader_charge_e": -0.22, "adatom's_Hirshfeld_moment_muB": 0.0, "change_in_the_work_function_eV": -0.01, "atoms_around_the_adatom_A": "Nb 0.00 0.00 0.00; Ta -2.12 0.68 -1.02; Ta 2.12 0.68 -1.02; Ta 0.00 -0.80 -2.71; Ta 1.57 -2.33 -1.10; Ta -1.57 -2.33 -1.10; Ta 0.00 2.29 -2.47"}}, "clean_surface": {"work_function_eV": {"r²SCAN+rVV10": 3.9, "PBEsol": 3.87, "RPBE": 3.62}, "top_layer's_d_band_centre_from_the_Fermi_level_eV": {"r²SCAN+rVV10": {"Ta": 0.92}}}, "free_atom": {"moment_muB": {"r²SCAN+rVV10": 5.0, "PBEsol": 5.0, "RPBE": 5.0}, "has_fractional_occupations_in": ["PBEsol"]}, "run_times": ["r²SCAN+rVV10 relaxation of a bulk metal in the DFT code (1 atoms): 12 s on 8 vCPUs (AMD EPYC).", "r²SCAN+rVV10 relaxation of a clean slab (96 atoms): 1,426 s on 16 vCPUs (AMD EPYC).", "search for sites and paths on the learned potential PET-MAD-S v1.6.0 (97 atoms): 116 s on 8 vCPUs (Intel Xeon).", "r²SCAN+rVV10 single points that steer the search in the DFT code, 4 runs (97 atoms): 15 to 72 s each on one H100.", "search for sites and paths on the learned potential PET-OMat-S v1.0.0, corrected to the DFT points so far, 3 runs (97 atoms): 96 to 219 s each on 8 vCPUs (AMD EPYC, Intel Xeon).", "r²SCAN+rVV10 points that settle a minimum, and its search for lower states, in the DFT code, 2 runs (97 atoms): 117 to 149 s each on one H100.", "r²SCAN+rVV10 points that settle a saddle, and its search for lower states, in the DFT code, 2 runs (97 atoms): 109 to 114 s each on one H100.", "r²SCAN+rVV10 single point of a clean slab, with the search for lower states, in the DFT code (96 atoms): 3,203 s on 16 vCPUs (AMD EPYC).", "r²SCAN+rVV10 states of a free atom in the DFT code (1 atoms): 89 s on 8 vCPUs (AMD EPYC).", "r²SCAN+rVV10 single points for the adatom's vibrations in the DFT code, 2 runs (97 atoms): 52 s each on one H100.", "PBEsol relaxation of a bulk metal in the DFT code (1 atoms): 8 s on 8 vCPUs (AMD EPYC).", "PBEsol relaxation of a clean slab, 2 runs (96 atoms): 50 to 502 s each on 16 vCPUs (AMD EPYC).", "PBEsol single point of a clean slab, with the search for lower states, in the DFT code (96 atoms): 601 s on 16 vCPUs (AMD EPYC).", "PBEsol states of a free atom in the DFT code (1 atoms): 28 s on 8 vCPUs (AMD EPYC).", "PBEsol points that settle a minimum, and its search for lower states, in the DFT code (97 atoms): 41 s on one H100.", "PBEsol points that settle a saddle, and its search for lower states, in the DFT code, 2 runs (97 atoms): 56 to 62 s each on one H100.", "RPBE relaxation of a bulk metal in the DFT code (1 atoms): 9 s on 8 vCPUs (AMD EPYC).", "RPBE relaxation of a clean slab, 2 runs (96 atoms): 108 to 612 s each on 16 vCPUs (AMD EPYC, Intel Xeon).", "RPBE single point of a clean slab, with the search for lower states, in the DFT code (96 atoms): 774 s on 16 vCPUs (Intel Xeon).", "RPBE states of a free atom in the DFT code (1 atoms): 17 s on 8 vCPUs (AMD EPYC).", "RPBE points that settle a minimum, and its search for lower states, in the DFT code (97 atoms): 47 s on one H100.", "RPBE points that settle a saddle, and its search for lower states, in the DFT code, 2 runs (97 atoms): 68 to 80 s each on one H100."]}